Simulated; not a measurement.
{"formula": "LiInSiO4", "space_group": "Pnma", "property": "dielectric response", "method": {"name": "r²SCAN perturbation theory, at 0 K", "program": "dft", "known_error": "In our tests against measurements, in r²SCAN, electronic permittivities of main-group and closed-shell compounds were typically 4% too high (65 crystals), and static ones under 20 were 4% off (85, mostly measured at room temperature)."}, "notes": ["The indices and the reflectance, at normal incidence, hold well below the gap and above the vibrations, and the polarisability is by Clausius and Mossotti's relation. A single permittivity is a mean over directions, and the single index and the reflectance follow from the mean electronic permittivity. The principal indices are listed lowest first, and the birefringence is their spread.", "Tensors have x along a and y in the plane of a and b, and a Born tensor is that of the atom at its site's listed position, with a row for each direction of the field. An element's sites are numbered in the structure's order.", "The listed frequencies are harmonic, at Γ and transverse, with each degenerate set given once. Stability away from Γ wasn't calculated.", "The remaining notes are on the crystal's structure and ground state.", "The gap in r²SCAN is typically 20 to 30% too narrow, by our tests."], "structure": {"cell": {"a": 10.493, "b": 6.073, "c": 4.846}, "sites": [["Li", "4a", 0, 0, 0], ["In", "4c", 0.2246, 0.25, 0.4768], ["Si", "4c", 0.4119, 0.25, 0.922], ["O", "4c", 0.0543, 0.25, 0.7079], ["O", "4c", 0.4031, 0.25, 0.2531], ["O", "8d", 0.1626, 0.5414, 0.2703]], "relaxed_in": "r²SCAN", "starting_structure": "a measured one from the Crystallography Open Database"}, "values": {"static_permittivity": 9.21, "electronic_permittivity": 3.13, "ionic_permittivity": 6.08, "refractive_index": 1.77, "principal_refractive_indices": [1.749, 1.774, 1.784], "birefringence": 0.034, "reflectance_below_the_gap": 0.077, "electronic_polarisability_Å3_per_formula_unit": 7.65, "static_permittivity_tensor": [[8.75, 0, 0], [0, 10.6, 0], [0, 0, 8.26]], "electronic_permittivity_tensor": [[3.18, 0, 0], [0, 3.15, 0], [0, 0, 3.06]], "born_charges_e": [{"site": "Li", "mean": 1.12, "tensor": [[1.06, -0.16, -0.02], [-0.12, 1.05, -0.08], [0, -0.12, 1.24]]}, {"site": "In", "mean": 3.34, "tensor": [[3.41, 0, -0.04], [0, 3.47, 0], [0.12, 0, 3.14]]}, {"site": "Si", "mean": 3.06, "tensor": [[3.2, 0, -0.2], [0, 2.98, 0], [0.26, 0, 3.01]]}, {"site": "O1", "mean": -1.85, "tensor": [[-2.59, 0, -0.08], [0, -1.44, 0], [0.08, 0, -1.51]]}, {"site": "O2", "mean": -1.8, "tensor": [[-1.63, 0, 0.34], [0, -1.37, 0], [0.32, 0, -2.4]]}, {"site": "O3", "mean": -1.93, "tensor": [[-1.72, 0.32, 0.29], [0.36, -2.34, 0.09], [0.31, 0.12, -1.74]]}], "infrared_active_frequencies_cm-1": [151, 160, 169, 170, 194, 205, 210, 256, 256, 261, 280, 284, 307, 316, 351, 367, 379, 383, 415, 426, 467, 475, 480, 482, 540, 551, 608, 621, 800, 842, 845, 922, 946, 993, 1044], "permittivity_that_each_adds": [0.02, 0.01, 0.91, 0.13, 0.38, 0.35, 0.28, 0.09, 0.83, 0.25, 0.17, 0.2, 0.12, 0.21, 0.21, 0.16, 0.07, 0.39, 0.06, 0.11, 0.02, 0.16, 0.08, 0.07, 0.02, 0.02, 0.08, 0.06, 0.28, 0.01, 0.0, 0.17, 0.14, 0.03, 0.02], "other_optical_frequencies_cm-1": [88, 92, 111, 138, 140, 159, 162, 164, 175, 182, 197, 213, 219, 240, 243, 245, 246, 291, 295, 303, 311, 325, 357, 358, 365, 413, 423, 435, 440, 461, 477, 522, 523, 530, 555, 605, 626, 806, 833, 840, 849, 854, 891, 909, 973, 986], "highest_polar_longitudinal_frequency_cm-1": 1070}, "ground_state": {"method": "r²SCAN", "program": "dft", "energy_above_hull_meV_per_atom": 0, "magnetic_order": "none"}, "notes_on_the_results": {"notes": ["Of the 6.08 that the ions add to the mean permittivity, 0.91 comes from the vibration at 169 cm⁻¹ (kinetic energy 39% O, 27% Li and 27% In) and 0.83 from that at 256 cm⁻¹ (62% Li and 27% O). The polar vibrations' mean frequency, weighted by what each adds and taken over inverse squares, is 251 cm⁻¹.", "The lowest optical vibration's kinetic energy is 72% In and 21% O, and the highest one's 57% O and 41% Si.", "The structure's symmetry forbids piezoelectricity."]}, "run_times": {"this_property": ["r²SCAN DFPT Γ-point phonons, permittivity and Born charges with their ground state (28 atoms, 36 k-points, further k-points of its own for the field's response): 62 s on 16 vCPUs (AMD EPYC)."]}}